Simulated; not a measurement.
{"series": "F adatoms on free-standing monolayers", "what_changes": "the monolayer", "about": "These values are gathered from the members' own records, and the series may have further members that aren't given here. A pair of members is compared in the methods that have both. The methods disagree on it if two put it in opposite orders, each by more than any stated margin, and it's otherwise too close to tell if one is within that margin. Signs are counted likewise. A percentage is null where the mean size is within the margin. Agreement between methods doesn't show that they're right.", "quantities": [{"quantity": "barrier for hopping, in the easiest direction, in eV", "methods_and_checks": ["Plane-wave PAW in the DFT code. Sites and paths were searched on a learned potential that was corrected to each member's first method, and were converged in every semilocal one, while any hybrid's values are single points. A barrier for hopping is the highest saddle on the lowest route that was found from the adatom's lowest site to a copy of it, less that site's energy. On flat faces, mostly of metals, r²SCAN+rVV10's barriers have a median error of 26% against 87 measurements, which misses our mark of 20%. Only 9 of them weren't on metals."], "members": [{"member": "graphene", "r²SCAN+rVV10": 0.308, "rev-vdW-DF2": 0.238, "PBEsol": 0.403}, {"member": "monolayer 1T-HfSe₂", "note": "Its own record lists a doubt.", "r²SCAN+rVV10": 0.841, "rev-vdW-DF2": 0.798, "PBEsol": 0.814, "HSE06": 0.878}, {"member": "monolayer 1T-HfS₂", "note": "Its own record lists a doubt.", "r²SCAN+rVV10": 0.839, "rev-vdW-DF2": 0.8, "PBEsol": 0.805, "HSE06": 0.858}, {"member": "monolayer 1T-PtSe₂", "note": "Its own record lists a doubt.", "r²SCAN+rVV10": 0.379, "rev-vdW-DF2": 0.229, "PBEsol": 0.242, "HSE06": 0.612}, {"member": "monolayer 1T-PtS₂", "r²SCAN+rVV10": 0.655, "rev-vdW-DF2": 0.504, "PBEsol": 0.539, "HSE06": 0.894}, {"member": "monolayer 1T-SnS₂", "note": "Its own record lists a doubt.", "r²SCAN+rVV10": 0.487, "rev-vdW-DF2": 0.407, "PBEsol": 0.433}, {"member": "monolayer 1T-ZrS₂", "note": "Its own record lists a doubt.", "r²SCAN+rVV10": 0.724, "rev-vdW-DF2": 0.694, "PBEsol": 0.698, "HSE06": 0.767}, {"member": "monolayer MoSe₂", "note": "Its own record lists a doubt.", "r²SCAN+rVV10": 0.363, "rev-vdW-DF2": 0.185, "PBEsol": 0.195, "HSE06": 0.542}, {"member": "monolayer MoS₂", "rev-vdW-DF2": 0.477, "PBEsol": 0.558}, {"member": "monolayer MoTe₂", "note": "Its own record lists a doubt.", "r²SCAN+rVV10": 0.199, "rev-vdW-DF2": 0.12, "PBEsol": 0.145, "HSE06": 0.329}, {"member": "monolayer WSe₂", "note": "Its own record lists a doubt.", "r²SCAN+rVV10": 0.233, "rev-vdW-DF2": 0.081, "PBEsol": 0.092, "HSE06": 0.397}, {"member": "monolayer WS₂", "r²SCAN+rVV10": 0.482, "rev-vdW-DF2": 0.364, "PBEsol": 0.436, "HSE06": 0.642}, {"member": "monolayer h-BN", "r²SCAN+rVV10": 0.566, "rev-vdW-DF2": 0.677, "PBEsol": 0.793, "HSE06": 0.416}], "agreement": {"margin": 0.02, "all methods": {"on_each_member's_sign": {"agree": 13, "disagree": 0}, "on_each_pair's_order": {"agree": 61, "disagree": 10, "too_close_to_tell": 7}}, "PBEsol against rev-vdW-DF2": {"on_each_member's_sign": {"agree": 13, "disagree": 0}, "on_each_pair's_order": {"agree": 72, "disagree": 0, "too_close_to_tell": 6}, "mean_difference": 0.0445, "mean_absolute_difference_as_percent_of_the_mean_size": 10.4, "mean_absolute_difference_in_changes_between_members_as_percent_of_their_mean_size": 17.4}, "r²SCAN+rVV10 against rev-vdW-DF2": {"on_each_member's_sign": {"agree": 12, "disagree": 0}, "on_each_pair's_order": {"agree": 58, "disagree": 3, "too_close_to_tell": 5}, "mean_difference": 0.0816, "mean_absolute_difference_as_percent_of_the_mean_size": 23.6, "mean_absolute_difference_in_changes_between_members_as_percent_of_their_mean_size": 27.8}, "HSE06 against rev-vdW-DF2": {"on_each_member's_sign": {"agree": 10, "disagree": 0}, "on_each_pair's_order": {"agree": 34, "disagree": 7, "too_close_to_tell": 4}, "mean_difference": 0.188, "mean_absolute_difference_as_percent_of_the_mean_size": 54.0, "mean_absolute_difference_in_changes_between_members_as_percent_of_their_mean_size": 67.8}}}, {"quantity": "adsorption energy, in eV", "methods_and_checks": ["Plane-wave PAW in the DFT code. Sites and paths were searched on a learned potential that was corrected to each member's first method, and were converged in every semilocal one, while any hybrid's values are single points. An adsorption energy is from the clean slab and the free atom, and is negative where the atom binds. Against 26 measured adsorption energies of metal atoms, nearly all on metals, r²SCAN+rVV10's median error is 26% (0.53 eV; always guessing the measured median gives 15%), and it binds too strongly in 21. That misses our mark of 10%."], "members": [{"member": "graphene", "r²SCAN+rVV10": -1.543, "rev-vdW-DF2": -1.9, "PBEsol": -2.051}, {"member": "monolayer 1T-HfSe₂", "note": "Its own record lists a doubt.", "r²SCAN+rVV10": -2.984, "rev-vdW-DF2": -3.459, "PBEsol": -3.635, "HSE06+D3(BJ)": -2.562}, {"member": "monolayer 1T-HfS₂", "note": "Its own record lists a doubt.", "r²SCAN+rVV10": -2.438, "rev-vdW-DF2": -2.93, "PBEsol": -3.093, "HSE06+D3(BJ)": -1.915}, {"member": "monolayer 1T-PtSe₂", "note": "Its own record lists a doubt.", "r²SCAN+rVV10": -2.05, "rev-vdW-DF2": -2.412, "PBEsol": -2.562, "HSE06+D3(BJ)": -1.816}, {"member": "monolayer 1T-PtS₂", "r²SCAN+rVV10": -1.781, "rev-vdW-DF2": -2.097, "PBEsol": -2.29, "HSE06+D3(BJ)": -1.546}, {"member": "monolayer 1T-SnS₂", "note": "Its own record lists a doubt.", "r²SCAN+rVV10": -1.441, "rev-vdW-DF2": -1.88, "PBEsol": -2.042}, {"member": "monolayer 1T-ZrS₂", "note": "Its own record lists a doubt.", "r²SCAN+rVV10": -2.52, "rev-vdW-DF2": -2.996, "PBEsol": -3.163, "HSE06+D3(BJ)": -2.019}, {"member": "monolayer MoSe₂", "note": "Its own record lists a doubt.", "r²SCAN+rVV10": -1.579, "rev-vdW-DF2": -1.943, "PBEsol": -2.078, "HSE06+D3(BJ)": -1.34}, {"member": "monolayer MoS₂", "r²SCAN+rVV10": -1.388, "rev-vdW-DF2": -1.727, "PBEsol": -1.902, "HSE06+D3(BJ)": -1.128}, {"member": "monolayer MoTe₂", "note": "Its own record lists a doubt.", "r²SCAN+rVV10": -2.233, "rev-vdW-DF2": -2.536, "PBEsol": -2.683, "HSE06+D3(BJ)": -2.004}, {"member": "monolayer WSe₂", "note": "Its own record lists a doubt.", "r²SCAN+rVV10": -1.522, "rev-vdW-DF2": -1.903, "PBEsol": -2.031, "HSE06+D3(BJ)": -1.264}, {"member": "monolayer WS₂", "r²SCAN+rVV10": -1.316, "rev-vdW-DF2": -1.666, "PBEsol": -1.829, "HSE06+D3(BJ)": -1.051}, {"member": "monolayer h-BN", "r²SCAN+rVV10": -1.601, "rev-vdW-DF2": -2.002, "PBEsol": -2.12, "HSE06+D3(BJ)": -1.098}], "agreement": {"margin": 0.02, "all methods": {"on_each_member's_sign": {"agree": 13, "disagree": 0}, "on_each_pair's_order": {"agree": 70, "disagree": 4, "too_close_to_tell": 4}}, "rev-vdW-DF2 against r²SCAN+rVV10": {"on_each_member's_sign": {"agree": 13, "disagree": 0}, "on_each_pair's_order": {"agree": 76, "disagree": 0, "too_close_to_tell": 2}, "mean_difference": -0.389, "mean_absolute_difference_as_percent_of_the_mean_size": 20.7, "mean_absolute_difference_in_changes_between_members_as_percent_of_their_mean_size": 12.4}, "PBEsol against r²SCAN+rVV10": {"on_each_member's_sign": {"agree": 13, "disagree": 0}, "on_each_pair's_order": {"agree": 75, "disagree": 0, "too_close_to_tell": 3}, "mean_difference": -0.545, "mean_absolute_difference_as_percent_of_the_mean_size": 29.0, "mean_absolute_difference_in_changes_between_members_as_percent_of_their_mean_size": 12.3}, "HSE06+D3(BJ) against r²SCAN+rVV10": {"on_each_member's_sign": {"agree": 11, "disagree": 0}, "on_each_pair's_order": {"agree": 50, "disagree": 4, "too_close_to_tell": 1}, "mean_difference": 0.334, "mean_absolute_difference_as_percent_of_the_mean_size": 17.1, "mean_absolute_difference_in_changes_between_members_as_percent_of_their_mean_size": 21.4}}}]}